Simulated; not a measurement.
{"formula": "CaScRh2", "space_group": "P4/mmm", "property": "electric field gradients and quadrupole couplings", "method": {"name": "r²SCAN", "program": "dft", "known_error": "In our tests on 74 crystals, 83 quadrupole couplings of various elements lay typically 10% from the measured ones, and within 25% four times in five, though small ones can be far off."}, "notes": ["The gradients are for atoms at rest. Vzz is the tensor's principal value of largest size. A coupling is the size of eQVzz/h, for the isotope's tabulated quadrupole moment Q (Stone, IAEA, INDC(NDS)-0833, 2021)."], "caution": "Some of these results are doubtful; see the notes after them.", "values": {"sites": {"Ca": {"Vzz_1e21_V_per_m2": -1.55, "asymmetry": 0.0, "isotope": "43Ca", "quadrupole_coupling_size_MHz": 1.53, "highest_NQR_line_MHz": 0.329}, "Sc": {"Vzz_1e21_V_per_m2": 0.88, "asymmetry": 0.0, "Vzz_axis": "along c", "isotope": "45Sc", "quadrupole_coupling_size_MHz": 4.66, "highest_NQR_line_MHz": 0.998}, "Rh": {"Vzz_1e21_V_per_m2": 0.85, "asymmetry": 0.0}}}, "structure": {"cell": {"a": 3.255, "c": 6.808}, "sites": [["Ca", "1a", 0, 0, 0], ["Sc", "1b", 0, 0, 0.5], ["Rh", "2h", 0.5, 0.5, 0.2799]], "relaxed_in": "r²SCAN", "starting_structure": "a calculated one from the Alexandria database"}, "ground_state": {"method": "r²SCAN", "program": "dft", "energy_above_hull_meV_per_atom": 20, "magnetic_order": "none"}, "notes_on_the_results": {"notes": ["At Ca and Rh, a coarser mesh of k-points may change the gradient by up to a quarter, or by 0.04 × 10²¹ V/m² where it is small."]}, "run_times": {"this_property": ["r²SCAN single point with electric field gradients (4 atoms, 13,750 k-points): 18 s on 16 vCPUs (AMD EPYC).", "r²SCAN single point with electric field gradients (4 atoms, 5,408 k-points): 19 s on 4 vCPUs (AMD EPYC).", "Together these used 6.1 vCPU-minutes."]}}